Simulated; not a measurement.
{"formula": "CaYAgS3", "space_group": "C2/m", "property": "phonon spectrum", "method": {"name": "harmonic phonons by finite displacements in r²SCAN", "program": "Our DFT code for the forces and phonopy 4.13 for the interpolation, with our own scripts for the force constants and sums", "known_error": "In our tests of r²SCAN, 11 of 136 crystals with a measured structure had an imaginary mode, and in 7 crystals whose lowest mode was at 20i to 73i cm⁻¹, VASP's lay within 9 cm⁻¹ of it."}, "notes": ["The force constants are from frozen waves at 6 distinct wavevectors, on a superlattice that is at least 7 Å across.", "The LO–TO splitting is from Born charges and ε∞ found by perturbation theory in our DFT code with r²SCAN.", "The optical frequencies at Γ are without the shift of the longitudinal modes.", "The zone's boundary is listed only where a wave doubles the cell.", "The dispersion's lines are in the reciprocal axes of the conventional cell, and run from Γ up to the wave that doubles the primitive cell. A point with * is interpolated, which is least sure for the lowest branches, and can make a real mode imaginary. At ζ = 0 the longitudinal modes have their shift for that direction. On a superlattice under 10 Å across, a low mode with * can be off by half or more, as one was in our test of HfVGe.", "A negative frequency is an imaginary one.", "Wavevectors q are in the reciprocal axes of the conventional cell.", "The remaining notes are on the crystal's structure and ground state.", "r²SCAN puts Cu's and Ag's filled d levels too high, so such a compound's gap is typically 0.6 to 1.1 eV too narrow, and can close."], "caution": "Some of these results are doubtful; see the notes after them.", "structure": {"cell": {"a": 17.176, "b": 3.88, "c": 8.197, "beta": 103.94}, "sites": [["Ag", "4i", 0.0249, 0, 0.7146], ["Ca", "4i", 0.369, 0, 0.9288], ["Y", "4i", 0.3348, 0, 0.4094], ["S", "2a", 0, 0, 0], ["S", "2d", 0, 0.5, 0.5], ["S", "4i", 0.1711, 0, 0.3538], ["S", "4i", 0.1826, 0, 0.8327]], "relaxed_in": "r²SCAN", "starting_structure": "a calculated one from the Open Quantum Materials Database"}, "values": {"has_imaginary_modes": true, "most_imaginary_frequency_cm-1": -28, "most_imaginary_at": "q = (1/2, 1/2, 1/2)", "highest_frequency_cm-1": 335, "optical_frequencies_at_gamma_cm-1": [-18, 54, 55, 65, 66, 70, 87, 87, 94, 119, 124, 145, 149, 159, 164, 171, 180, 188, 191, 202, 202, 203, 214, 221, 221, 237, 239, 251, 263, 270, 285, 301, 323], "highest_longitudinal_frequency_at_gamma_cm-1": 335, "frequencies_at_zone_boundary_cm-1": {"q = (1/2, 1/2, 1/2)": [-28, 33, 44, 54, 73, 89, 105, 108, 110, 111, 123, 127, 130, 139, 147, 168, 174, 178, 187, 195, 197, 204, 204, 218, 218, 232, 236, 240, 242, 250, 253, 256, 276, 286, 291, 319], "q = (1/2, 1/2, 0)": [-23, 42, 45, 72, 83, 89, 96, 101, 106, 111, 112, 130, 133, 134, 149, 157, 161, 189, 193, 198, 198, 200, 201, 219, 222, 224, 227, 238, 239, 253, 260, 260, 281, 290, 294, 319], "q = (1, 0, 0)": [-17, 41, 42, 49, 51, 51, 54, 66, 73, 89, 92, 110, 116, 121, 125, 149, 151, 171, 176, 187, 193, 200, 202, 203, 210, 212, 223, 234, 239, 243, 261, 275, 285, 299, 312, 324], "q = (0, 0, 1/2)": [18, 42, 42, 45, 55, 62, 69, 81, 87, 91, 92, 103, 109, 117, 149, 152, 152, 162, 166, 187, 191, 192, 199, 203, 206, 207, 215, 220, 235, 240, 262, 278, 291, 293, 320, 330], "q = (1, 0, 1/2)": [19, 39, 42, 44, 56, 63, 70, 82, 83, 87, 104, 110, 114, 125, 137, 140, 151, 158, 175, 176, 189, 194, 195, 208, 209, 211, 213, 221, 240, 241, 261, 283, 286, 305, 314, 334]}, "dispersion_cm-1": {"(ζ, 0, 0)": {"ζ = 0": [-18, 0, 0, 0, 55, 55, 65, 66, 70, 87, 87, 95, 119, 124, 145, 149, 163, 164, 180, 185, 191, 196, 202, 203, 214, 221, 221, 237, 239, 239, 263, 269, 285, 294, 315, 329], "ζ = 1/2*": [-17, 24, 26, 41, 53, 60, 63, 66, 70, 79, 88, 100, 120, 123, 136, 150, 154, 172, 176, 188, 192, 196, 202, 203, 213, 217, 222, 234, 240, 241, 262, 273, 285, 295, 314, 326], "ζ = 1": [-17, 41, 42, 49, 51, 51, 54, 66, 73, 89, 92, 110, 116, 121, 125, 149, 151, 171, 176, 187, 193, 200, 202, 203, 210, 212, 223, 234, 239, 243, 261, 275, 285, 299, 312, 324]}, "(0, ζ, 0)": {"ζ = 0": [-16, 0, 0, 0, 54, 55, 65, 66, 70, 87, 87, 94, 119, 124, 145, 151, 159, 164, 171, 180, 188, 202, 202, 203, 214, 221, 221, 237, 239, 251, 263, 270, 285, 301, 307, 323], "ζ = 1/2*": [-23, 42, 45, 72, 83, 89, 95, 101, 106, 111, 112, 131, 133, 134, 148, 157, 162, 189, 194, 197, 198, 199, 202, 218, 222, 225, 226, 239, 239, 253, 260, 261, 280, 291, 293, 319], "ζ = 1": [-17, 41, 42, 49, 51, 51, 54, 66, 73, 89, 92, 110, 116, 121, 125, 149, 151, 171, 176, 187, 193, 200, 202, 203, 210, 212, 223, 234, 239, 243, 261, 275, 285, 299, 312, 324]}, "(0, 0, ζ)": {"ζ = 0": [-18, 0, 0, 0, 54, 55, 65, 67, 70, 87, 87, 94, 119, 124, 145, 149, 164, 167, 179, 180, 191, 201, 202, 203, 207, 214, 221, 221, 239, 246, 263, 269, 285, 287, 312, 333], "ζ = 1/4*": [5, 27, 29, 44, 57, 58, 60, 71, 79, 87, 89, 99, 118, 119, 143, 149, 161, 169, 173, 179, 191, 200, 200, 205, 206, 213, 214, 220, 233, 250, 257, 275, 288, 290, 315, 332], "ζ = 1/2": [18, 42, 42, 45, 55, 62, 69, 81, 87, 91, 92, 103, 109, 117, 149, 152, 152, 162, 166, 187, 191, 192, 199, 203, 206, 207, 215, 220, 235, 240, 262, 278, 291, 293, 320, 330]}}, "density_of_states": {"bin_width_cm-1": 20, "percent_of_modes": [1, 3, 6, 6, 6, 9, 7, 7, 7, 9, 8, 9, 7, 5, 5, 2, 2], "percent_imaginary": 1.1}, "mean_frequency_cm-1": null, "zero_point_energy_meV_per_atom": null, "vibrational_entropy_J_per_K_mol_atoms": null, "isochoric_heat_capacity_J_per_K_mol_atoms": null}, "ground_state": {"method": "r²SCAN", "program": "our DFT code", "energy_above_hull_meV_per_atom": 45, "magnetic_order": "none"}, "notes_on_the_results": {"notes": ["There are imaginary modes at 4 of the 6 wavevectors that were calculated. The lowest calculated mode is 28i cm⁻¹ at q = (1/2, 1/2, 1/2). It has 90% of its kinetic energy on Ag, and moves the atoms mostly along b. Ag moves furthest. So the crystal would distort at 0 K, unless zero-point motion prevents it. Heat can make such a structure stable, which harmonic phonons can't show.", "The sums over the modes don't count as values, since they need every mode to be real. With every imaginary mode, which is 1.1% of all, taken as a real one of the same size, the sums over the zone give a mean frequency of 169 cm⁻¹, a zero-point energy of 31.4 meV per atom, and at 298 K an entropy of 35.0 and a heat capacity of 23.4 J/(K·mol of atoms)."]}, "run_times": {"this_property": ["Our DFT code, r²SCAN single point, 106 runs: from 12 s (12 atoms, 192 k-points) to 54 s (24 atoms, 96 k-points) on 16 vCPUs, summing to 56 min.", "Our DFT code, r²SCAN DFPT permittivity and Born charges with their ground state (12 atoms, 96 k-points, further k-points of its own for the field's response): 46 s on 16 vCPUs (AMD EPYC).", "phonopy, phonon spectrum and thermal properties from given force constants (12 atoms): 11 s on 4 vCPUs (Intel Xeon).", "phonopy, phonon density of states from given force constants (12 atoms): 4 s on 4 vCPUs (Intel Xeon).", "phonopy, phonon dispersion from given force constants (12 atoms): 1 s on 4 vCPUs (Intel Xeon).", "Together these used 15 vCPU-hours."]}}